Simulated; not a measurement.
{"formula": "Y2AgGe2", "space_group": "P4/mbm", "property": "electric field gradients and quadrupole couplings", "method": {"name": "r²SCAN", "program": "dft", "known_error": "In our tests on 74 crystals, 83 quadrupole couplings of various elements lay typically 10% from the measured ones, and within 25% four times in five, though small ones can be far off."}, "notes": ["The gradients are for atoms at rest. Vzz is the tensor's principal value of largest size. A coupling is the size of eQVzz/h, for the isotope's tabulated quadrupole moment Q (Stone, IAEA, INDC(NDS)-0833, 2021)."], "caution": "Some of these results are doubtful; see the notes after them.", "values": {"sites": {"Y": {"Vzz_1e21_V_per_m2": 4.04, "asymmetry": 0.88}, "Ag": {"Vzz_1e21_V_per_m2": -0.18, "asymmetry": 0.0}, "Ge": {"Vzz_1e21_V_per_m2": -12.1, "asymmetry": 0.12, "Vzz_axis": "along c", "isotope": "73Ge", "quadrupole_coupling_size_MHz": 57.5, "highest_NQR_line_MHz": 9.57}}}, "structure": {"cell": {"a": 7.141, "c": 4.255}, "sites": [["Y", "4g", 0.1766, 0.6766, 0], ["Ag", "2b", 0, 0, 0.5], ["Ge", "4h", 0.3751, 0.8751, 0.5]], "relaxed_in": "r²SCAN", "starting_structure": "a calculated one from the Alexandria database"}, "ground_state": {"method": "r²SCAN", "program": "dft", "energy_above_hull_meV_per_atom": 47, "magnetic_order": "none"}, "notes_on_the_results": {"notes": ["By Löwdin's projections, Ge's p orbital along the axis of Vzz holds 1.20 electrons, and the two across it 1.00 each on average. These counts move charge from anions to cations, so they compare only between sites with like neighbours, and to about 0.03 electron. In our tests such counts followed large changes of a gradient, but not always those of about 10%.", "At Y and Ag, a coarser mesh of k-points may change the gradient by up to a quarter, or by 0.04 × 10²¹ V/m² where it is small.", "Where the asymmetry is near 1, Vzz's sign and axis say little."]}, "run_times": {"this_property": ["r²SCAN single point with electric field gradients, 2 runs (10 atoms): 10 s (882 k-points) and 31 s (1,792 k-points) on 16 vCPUs.", "r²SCAN single point (10 atoms, 400 k-points): 27 s on 4 vCPUs (AMD EPYC).", "Together these used 13 vCPU-minutes."]}}